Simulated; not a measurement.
{"formula": "Ba2LaInSe5", "space_group": "Cmc2_1", "property": "relaxed structure and formation energy", "method": {"name": "r²SCAN+rVV10", "program": "dft", "known_error": "On compounds with a large volume per atom in our tests, it missed measured formation enthalpies by 0.06 eV per atom and volumes by 1.7% on average. Its competing phases and elements may have used any of our builds. Put on one zero, their energies agreed within 0.13 meV per atom in nine of ten, but about one magnetic run in fifty ended in another state."}, "notes": ["A learned potential took the relaxation's first steps, and DFT finished it. No distortion of lower symmetry was looked for, except any that an order of spins or orbitals brings, so the crystal may be unstable against one.", "The hull is built from a list of measured and predicted phases of these elements, in the same method. Most of those were relaxed by a learned potential and then loosely by DFT, which in a few left the potential's cell as it was.", "A label such as Ba1 counts that element's sites, in the structure's order.", "The formation energy is relative to bcc Ba, double hcp La, fcc In and trigonal Se.", "Our list of phases has no other structure of this formula, so none was compared.", "The gap in r²SCAN+rVV10 is typically 20 to 30% too narrow, by our tests."], "structure": {"cell": {"a": 4.371, "b": 19.093, "c": 13.319}, "sites": [["Ba", "4a", 0, 0.1147, 0], ["Ba", "4a", 0, 0.1285, 0.3655], ["La", "4a", 0, 0.2103, 0.6643], ["In", "4a", 0, 0.4501, 0.2454], ["Se", "4a", 0, 0.0451, 0.6343], ["Se", "4a", 0, 0.291, 0.015], ["Se", "4a", 0, 0.3175, 0.3191], ["Se", "4a", 0, 0.3615, 0.6805], ["Se", "4a", 0, 0.4945, 0.9179]], "relaxed_in": "r²SCAN+rVV10", "before_relaxation": {"source": "a calculated one from the Alexandria database", "space_group": "Cmc2_1", "cell": {"a": 4.406, "b": 19.479, "c": 13.488}, "sites": [["Ba", "4a", 0, 0.1159, 0], ["Ba", "4a", 0, 0.1276, 0.3645], ["La", "4a", 0, 0.2102, 0.6627], ["In", "4a", 0, 0.447, 0.244], ["Se", "4a", 0, 0.047, 0.6316], ["Se", "4a", 0, 0.2914, 0.015], ["Se", "4a", 0, 0.3166, 0.3171], ["Se", "4a", 0, 0.3589, 0.6794], ["Se", "4a", 0, 0.4958, 0.9149]]}}, "values": {"formation_energy_eV_per_atom": -1.953, "energy_above_hull_meV_per_atom": 3, "cohesive_energy_eV_per_atom": 4.71, "band_gap_eV": 1.46, "gap_is_direct": true, "least_direct_gap_eV": 1.46, "density_g_per_cm3": 5.52, "volume_Å3_per_atom": 30.88, "magnetic_order": "none", "dimensions_of_bonding": 3, "is_polar": true, "nearest_neighbours_Å": {"In–Se": 2.53, "La–Se": 2.9, "Ba–Se": 3.28}, "neighbours": {"Ba1": "8 Se at 3.28 to 3.54 Å", "Ba2": "8 Se at 3.28 to 3.92 Å [1 more Se at 4.52 Å]", "La": "6 Se at 2.90 to 3.18 Å [LaSe₆ octahedron, angles 85 to 97°]", "In": "4 Se (1 at 2.53, 2 at 2.64 and 1 at 2.72 Å) [InSe₄, with angles of 94, 104, 112 and 120°]", "Se1": "2 In at 2.64 Å (112° apart), 1 La at 3.18 Å and 2 Ba at 3.54 and 3.92 Å", "Se2": "2 La at 2.95 Å (95° apart) and 3 Ba (2 at 3.33 and 1 at 3.37 Å)", "Se3": "1 In at 2.72 Å, 2 La at 3.05 Å and 3 Ba (2 at 3.50 and 1 at 3.66 Å)", "Se4": "1 La at 2.90 Å and 4 Ba (2 at 3.28 and 2 at 3.30 Å)", "Se5": "1 In at 2.53 Å and 4 Ba (2 at 3.28 and 2 at 3.35 Å)"}, "shortest_distances_of_other_pairs_Å": {"La–In": 3.91}, "lowest_mixture_of_other_formulas": [{"formula": "Ba3LaInSe6", "space_group": "R-3c", "share_of_atoms": 0.733, "formation_energy_eV_per_atom": -2.041, "structure_is_by_analogy": true}, {"formula": "BaLa2In2Se7", "space_group": "Pbam", "share_of_atoms": 0.267, "formation_energy_eV_per_atom": -1.724, "structure_is_from": "OQMD"}], "energy_above_that_mixture_meV_per_atom": 3}, "notes_on_the_results": {"notes": ["Through its 8 Se, Ba1 shares faces with 3 Ba, edges with 3 Ba, 3 La and 2 In, and corners with 4 Ba, 3 La and 2 In. Through its 8 Se, Ba2 shares faces with 3 Ba and 1 La, edges with 3 Ba and 2 La, and corners with 4 Ba, 2 La and 5 In. Through its 6 Se, La shares a face with 1 Ba, edges with 5 Ba, 2 La and 2 In, and corners with 5 Ba. Through its 4 Se, In shares edges with 2 Ba and 2 La, and corners with 7 Ba and 2 In (In–Se–In 112°).", "The relaxed crystal is itself among the listed phases, one from Alexandria.", "No moments survive from a start with parallel spins.", "The band gap is direct, at Γ."]}, "run_times": {"relaxation_and_ground_state": ["The learned potential PET-MAD, first guess at the structure, which DFT may not use (18 atoms): 12 s on 4 vCPUs (AMD EPYC).", "r²SCAN+rVV10 single point (18 atoms, 20 k-points, spin-polarised): 64 s on 4 vCPUs (AMD EPYC).", "r²SCAN+rVV10 single point (18 atoms, 80 k-points): 28 s on 16 vCPUs (AMD EPYC).", "r²SCAN+rVV10 relaxation (18 atoms, 20 k-points, 6 steps): 30 s on 16 vCPUs (AMD EPYC).", "r²SCAN+rVV10 single point with band energies (18 atoms, 20 k-points, bands at 48 k-points): 46 s on 16 vCPUs (AMD EPYC).", "r²SCAN+rVV10 single point with band energies (18 atoms, 20 k-points, bands at 4 k-points): 32 s on 4 vCPUs (AMD EPYC).", "Together these used 35 vCPU-minutes."]}}